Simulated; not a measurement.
{"formula": "Sr3Y2UP6", "space_group": "C2/m", "property": "band gap", "method": {"name": "HSE06, without phonons or spin–orbit coupling, but for the values that name the coupling", "program": "dft", "known_error": "In our three tests on gaps that end in an empty f level, HSE06 without spin–orbit coupling lay 0 to 1.1 eV above the measured optical gap."}, "notes": ["HSE06's band edges were sought on its k-mesh, at points where the ground state's bands lie at or near their edges, and where its own levels pointed to a narrower gap. So a place that symmetry doesn't fix is usually taken from those bands, and is only rough.", "The change that spin–orbit coupling makes to the gap is from HSE06 made self-consistent with it.", "Coordinates of k are in the reciprocal axes of the conventional cell."], "values": {"band_gap_eV": 1.39, "gap_type": "indirect", "valence_top_at": "near k = (0.44, 0, −0.4)", "conduction_bottom_at": "zone-boundary point k = (0, 1, 0)", "least_direct_gap_eV": 1.44, "least_direct_gap_at": "zone-boundary point k = (0.5, 0.5, −0.5)", "band_gap_with_spin_orbit_eV": 1.27, "least_direct_gap_with_spin_orbit_eV": 1.45}, "structure": {"cell": {"a": 7.105, "b": 12.302, "c": 7.322, "beta": 108.87}, "sites": [["Sr", "2a", 0, 0, 0], ["Sr", "4g", 0, 0.3297, 0], ["Y", "4h", 0, 0.1661, 0.5], ["U", "2d", 0, 0.5, 0.5], ["P", "4i", 0.257, 0, 0.7158], ["P", "8j", 0.2301, 0.3417, 0.7162]], "relaxed_in": "r²SCAN+rVV10", "starting_structure": "a calculated one from the Alexandria database"}, "ground_state": {"method": "r²SCAN+rVV10", "program": "dft", "energy_above_hull_meV_per_atom": 26, "band_gap_eV": 0.85, "band_gap_with_spin_orbit_eV": 0.75, "magnetic_order": "none"}, "run_times": {"this_property": ["HSE06 single point with band energies, 2 runs (12 atoms): 1.8 min (18 k-points, bands at 3 k-points) and 2.6 min (63 k-points, bands at 10 k-points) on 16 vCPUs.", "HSE06+SOC single point with band energies (12 atoms, 18 k-points, bands at 3 k-points): 7.2 min on 16 vCPUs (AMD EPYC).", "Together these used 3.1 vCPU-hours."]}}